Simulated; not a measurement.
{"material": "amorphous Zr₀.₈Ba₀.₂O₁.₁N₀.₄₇ on GaN", "family": "amorphous insulators on GaN and silicon carbide", "design": {"channel": "GaN", "host": "Zr", "guest": "Ba", "share": 0.2, "nitrogen": 0.3}, "what": "one periodic stack of amorphous Zr₀.₈Ba₀.₂O₁.₁N₀.₄₇ and GaN(0001), with two interfaces", "formula": "Ba8Ga120Zr33H18N142O50", "method": "Quenched from the melt with the learned potential PET-MAD, and partly relaxed in r²SCAN with the channel's inner planes held. The barriers use this stack's line-up, HSE06 edges for the channel, and dielectric-dependent PBE0 edges for the vibrating glass. The channel is two mirrored halves, whose backs are capped with hydrogen and face each other across a gap.", "check_against_measurements": {"summary": "Barriers for holes were compared with 18 photoemission values from three groups, mostly of simple oxides on GaN. A change of insulator within one group's values was 0.63 eV off, against 1.03 eV for predicting no change, but among the metal oxides alone it was hardly better than predicting no change. Barriers for electrons failed the same check (1.6 eV off, no better than no change), and oxynitrides, the interface's own dipole and the other properties are unchecked.", "properties": {"barrier for holes": {"bar": "missed, with an error in a change of 0.63 eV, where 0.5 was allowed and predicting no change gives 1.03", "least_change_taken_as_resolved": "0.65 eV"}}, "failed": {"barrier for electrons": "an error in a change of 1.63 eV, against a bar of 0.50 and 1.60 for predicting no change"}}, "known_limit": "Against 12 measured cases on GaN and SiC, ten of this method's conduction edges were within about 0.8 eV, as often high as low. MgO's was about 3 eV too low, and that of an oxide of Al and Ti 1.5 eV too high. So a change in the barrier for electrons between insulators was no better than predicting none.", "caveats": ["By our own rule, a cell is partly crystallised if its cations' strongest Bragg peak is over half a perfect crystal's. Glassy ones have 0.15 to 0.4 of it, and some lie between.", "The hybrid's gaps of these glasses can miss those of real films by about 2 eV either way. Silica's is 9.9 eV against a measured 8.9 (Afanas'ev and Stesmans, 2000), and MgO's barriers on GaN are 2.3 eV for holes and 0.1 for electrons, against a measured 1.2 and 2.8 (Supardan and colleagues, 2019)."], "against_photoemission": "This very pair wasn't compared. In the check's ZrO₂ on GaN, the insulator's conduction edge over the channel's valence edge is 0.32 eV below one group's measured value, and the barrier for holes is 0.75 eV above one group's measured value. Nitrogen moves the valence edge, and this design may miss by another amount.", "quench_ps": 13.8, "partly_crystallised": false, "strongest_bragg_peak_of_the_cations": 0.384, "barriers_ev": {"electrons": 1.022, "holes": -0.072}, "r2scan_gap_at_one_k_point_ev": 1.786, "largest_force_left_ev_angstrom": 0.134, "structure_from_learned_potential": {"lattice_angstrom": [[9.567, 5.524, 0.0], [-9.567, 5.524, 0.0], [0.0, 0.0, 47.604]], "sites_fractional": [["Ga", 0.0074, 0.5045, 0.5873], ["Ga", 0.1711, 0.8382, 0.5892], ["Ga", 0.9994, 0.001, 0.5901], ["Ga", 0.1724, 0.3365, 0.5904], ["Ga", 0.3373, 0.6719, 0.5883], ["Ga", 0.3315, 0.1658, 0.5849], ["Ga", 0.5078, 0.5066, 0.5914], ["Ga", 0.6674, 0.8317, 0.5928], ["Ga", 0.5027, 0.9985, 0.5896], ["Ga", 0.6662, 0.334, 0.5797], ["Ga", 0.8386, 0.6714, 0.5917], ["Ga", 0.8384, 0.1668, 0.5909], ["N", 0.1706, 0.6727, 0.575], ["N", 0.3378, 0.0015, 0.5746], ["N", 0.1635, 0.1684, 0.5756], ["N", 0.3382, 0.5022, 0.5767], ["N", 0.5057, 0.8348, 0.5756], ["N", 0.5005, 0.3372, 0.5747], ["N", 0.6718, 0.6691, 0.5766], ["N", 0.8317, 0.9987, 0.5767], ["N", 0.671, 0.168, 0.5762], ["N", 0.8363, 0.5024, 0.5762], ["N", 0.0028, 0.8358, 0.5762], ["N", 0.0042, 0.3335, 0.5764], ["Ga", 0.1682, 0.6685, 0.5343], ["Ga", 0.3338, 0.9989, 0.5342], ["Ga", 0.1643, 0.1667, 0.5345], ["Ga", 0.334, 0.5001, 0.5353], ["Ga", 0.5016, 0.8331, 0.535], ["Ga", 0.4981, 0.3347, 0.5332], ["Ga", 0.6675, 0.6678, 0.5357], ["Ga", 0.8324, 0.9986, 0.5356], ["Ga", 0.6673, 0.1638, 0.5341], ["Ga", 0.8362, 0.5037, 0.5339], ["Ga", 0.0003, 0.834, 0.5353], ["Ga", 0.0006, 0.3323, 0.5351], ["N", 0.0, 0.5, 0.5214], ["N", 0.1667, 0.8333, 0.5214], ["N", 0.0, 0.0, 0.5214], ["N", 0.1667, 0.3333, 0.5214], ["N", 0.3333, 0.6667, 0.5214], ["N", 0.3333, 0.1667, 0.5214], ["N", 0.5, 0.5, 0.5214], ["N", 0.6667, 0.8333, 0.5214], ["N", 0.5, 0.0, 0.5214], ["N", 0.6667, 0.3333, 0.5214], ["N", 0.8333, 0.6667, 0.5214], ["N", 0.8333, 0.1667, 0.5214], ["Ga", 0.0, 0.5, 0.4803], ["Ga", 0.1667, 0.8333, 0.4803], ["Ga", 0.0, 0.0, 0.4803], ["Ga", 0.1667, 0.3333, 0.4803], ["Ga", 0.3333, 0.6667, 0.4803], ["Ga", 0.3333, 0.1667, 0.4803], ["Ga", 0.5, 0.5, 0.4803], ["Ga", 0.6667, 0.8333, 0.4803], ["Ga", 0.5, 0.0, 0.4803], ["Ga", 0.6667, 0.3333, 0.4803], ["Ga", 0.8333, 0.6667, 0.4803], ["Ga", 0.8333, 0.1667, 0.4803], ["N", 0.1667, 0.6667, 0.4668], ["N", 0.3333, 1.0, 0.4668], ["N", 0.1667, 0.1667, 0.4668], ["N", 0.3333, 0.5, 0.4668], ["N", 0.5, 0.8333, 0.4668], ["N", 0.5, 0.3333, 0.4668], ["N", 0.6667, 0.6667, 0.4668], ["N", 0.8333, 1.0, 0.4668], ["N", 0.6667, 0.1667, 0.4668], ["N", 0.8333, 0.5, 0.4668], ["N", 0.0, 0.8333, 0.4668], ["N", 1.0, 0.3333, 0.4668], ["Ga", 0.1667, 0.6667, 0.4257], ["Ga", 0.3333, 1.0, 0.4257], ["Ga", 0.1667, 0.1667, 0.4257], ["Ga", 0.3333, 0.5, 0.4257], ["Ga", 0.5, 0.8333, 0.4257], ["Ga", 0.5, 0.3333, 0.4257], ["Ga", 0.6667, 0.6667, 0.4257], ["Ga", 0.8333, 1.0, 0.4257], ["Ga", 0.6667, 0.1667, 0.4257], ["Ga", 0.8333, 0.5, 0.4257], ["Ga", 0.0, 0.8333, 0.4257], ["Ga", 1.0, 0.3333, 0.4257], ["N", 0.0, 0.5, 0.4123], ["N", 0.1667, 0.8333, 0.4123], ["N", 0.0, 0.0, 0.4123], ["N", 0.1667, 0.3333, 0.4123], ["N", 0.3333, 0.6667, 0.4123], ["N", 0.3333, 0.1667, 0.4123], ["N", 0.5, 0.5, 0.4123], ["N", 0.6667, 0.8333, 0.4123], ["N", 0.5, 0.0, 0.4123], ["N", 0.6667, 0.3333, 0.4123], ["N", 0.8333, 0.6667, 0.4123], ["N", 0.8333, 0.1667, 0.4123], ["Ga", 0.0, 0.5, 0.3712], ["Ga", 0.1667, 0.8333, 0.3712], ["Ga", 0.0, 0.0, 0.3712], ["Ga", 0.1667, 0.3333, 0.3712], ["Ga", 0.3333, 0.6667, 0.3712], ["Ga", 0.3333, 0.1667, 0.3712], ["Ga", 0.5, 0.5, 0.3712], ["Ga", 0.6667, 0.8333, 0.3712], ["Ga", 0.5, 0.0, 0.3712], ["Ga", 0.6667, 0.3333, 0.3712], ["Ga", 0.8333, 0.6667, 0.3712], ["Ga", 0.8333, 0.1667, 0.3712], ["N", 0.1667, 0.6667, 0.3577], ["N", 0.3333, 1.0, 0.3577], ["N", 0.1667, 0.1667, 0.3577], ["N", 0.3333, 0.5, 0.3577], ["N", 0.5, 0.8333, 0.3577], ["N", 0.5, 0.3333, 0.3577], ["N", 0.6667, 0.6667, 0.3577], ["N", 0.8333, 1.0, 0.3577], ["N", 0.6667, 0.1667, 0.3577], ["N", 0.8333, 0.5, 0.3577], ["N", 0.0, 0.8333, 0.3577], ["N", 1.0, 0.3333, 0.3577], ["H", 0.3333, 1.0, 0.3363], ["H", 0.1667, 0.1667, 0.3363], ["H", 0.3333, 0.5, 0.3363], ["H", 0.5, 0.8333, 0.3363], ["H", 0.6667, 0.6667, 0.3363], ["H", 0.6667, 0.1667, 0.3363], ["H", 0.8333, 0.5, 0.3363], ["H", 0.0, 0.8333, 0.3363], ["H", 1.0, 0.3333, 0.3363], ["Ga", 0.0035, 0.5039, 0.0095], ["Ga", 0.1655, 0.8393, 0.9975], ["Ga", 0.0013, 0.0014, 0.0032], ["Ga", 0.1707, 0.335, 0.0085], ["Ga", 0.3371, 0.6652, 0.9972], ["Ga", 0.334, 0.172, 0.9999], ["Ga", 0.5043, 0.5019, 0.999], ["Ga", 0.667, 0.8391, 0.9984], ["Ga", 0.4885, 0.9922, 0.9985], ["Ga", 0.6559, 0.3252, 0.9969], ["Ga", 0.8322, 0.6731, 0.9991], ["Ga", 0.8421, 0.1739, 0.9975], ["N", 0.1709, 0.6728, 0.0125], ["N", 0.3291, 0.0024, 0.0134], ["N", 0.1672, 0.1682, 0.0158], ["N", 0.3373, 0.5019, 0.0138], ["N", 0.4977, 0.8317, 0.0133], ["N", 0.5022, 0.3362, 0.0139], ["N", 0.6667, 0.67, 0.0133], ["N", 0.8346, 0.0063, 0.0134], ["N", 0.6654, 0.1635, 0.0106], ["N", 0.8303, 0.4979, 0.0109], ["N", 0.0, 0.8313, 0.0142], ["N", 0.0037, 0.3368, 0.0155], ["Ga", 0.1714, 0.6716, 0.0548], ["Ga", 0.3332, 0.0003, 0.0541], ["Ga", 0.1673, 0.165, 0.0563], ["Ga", 0.3368, 0.503, 0.0552], ["Ga", 0.5007, 0.834, 0.0539], ["Ga", 0.5003, 0.3338, 0.0543], ["Ga", 0.6666, 0.6678, 0.0541], ["Ga", 0.8323, 0.0003, 0.0542], ["Ga", 0.6658, 0.1657, 0.0529], ["Ga", 0.829, 0.4994, 0.0546], ["Ga", 0.0005, 0.8323, 0.0547], ["Ga", 0.9984, 0.3308, 0.0569], ["N", 0.0, 0.5, 0.068], ["N", 0.1667, 0.8333, 0.068], ["N", 0.0, 0.0, 0.068], ["N", 0.1667, 0.3333, 0.068], ["N", 0.3333, 0.6667, 0.068], ["N", 0.3333, 0.1667, 0.068], ["N", 0.5, 0.5, 0.068], ["N", 0.6667, 0.8333, 0.068], ["N", 0.5, 0.0, 0.068], ["N", 0.6667, 0.3333, 0.068], ["N", 0.8333, 0.6667, 0.068], ["N", 0.8333, 0.1667, 0.068], ["Ga", 0.0, 0.5, 0.1091], ["Ga", 0.1667, 0.8333, 0.1091], ["Ga", 0.0, 0.0, 0.1091], ["Ga", 0.1667, 0.3333, 0.1091], ["Ga", 0.3333, 0.6667, 0.1091], ["Ga", 0.3333, 0.1667, 0.1091], ["Ga", 0.5, 0.5, 0.1091], ["Ga", 0.6667, 0.8333, 0.1091], ["Ga", 0.5, 0.0, 0.1091], ["Ga", 0.6667, 0.3333, 0.1091], ["Ga", 0.8333, 0.6667, 0.1091], ["Ga", 0.8333, 0.1667, 0.1091], ["N", 0.1667, 0.6667, 0.1226], ["N", 0.3333, 1.0, 0.1226], ["N", 0.1667, 0.1667, 0.1226], ["N", 0.3333, 0.5, 0.1226], ["N", 0.5, 0.8333, 0.1226], ["N", 0.5, 0.3333, 0.1226], ["N", 0.6667, 0.6667, 0.1226], ["N", 0.8333, 1.0, 0.1226], ["N", 0.6667, 0.1667, 0.1226], ["N", 0.8333, 0.5, 0.1226], ["N", 0.0, 0.8333, 0.1226], ["N", 1.0, 0.3333, 0.1226], ["Ga", 0.1667, 0.6667, 0.1637], ["Ga", 0.3333, 1.0, 0.1637], ["Ga", 0.1667, 0.1667, 0.1637], ["Ga", 0.3333, 0.5, 0.1637], ["Ga", 0.5, 0.8333, 0.1637], ["Ga", 0.5, 0.3333, 0.1637], ["Ga", 0.6667, 0.6667, 0.1637], ["Ga", 0.8333, 1.0, 0.1637], ["Ga", 0.6667, 0.1667, 0.1637], ["Ga", 0.8333, 0.5, 0.1637], ["Ga", 0.0, 0.8333, 0.1637], ["Ga", 1.0, 0.3333, 0.1637], ["N", 0.0, 0.5, 0.1771], ["N", 0.1667, 0.8333, 0.1771], ["N", 0.0, 0.0, 0.1771], ["N", 0.1667, 0.3333, 0.1771], ["N", 0.3333, 0.6667, 0.1771], ["N", 0.3333, 0.1667, 0.1771], ["N", 0.5, 0.5, 0.1771], ["N", 0.6667, 0.8333, 0.1771], ["N", 0.5, 0.0, 0.1771], ["N", 0.6667, 0.3333, 0.1771], ["N", 0.8333, 0.6667, 0.1771], ["N", 0.8333, 0.1667, 0.1771], ["Ga", 0.0, 0.5, 0.2182], ["Ga", 0.1667, 0.8333, 0.2182], ["Ga", 0.0, 0.0, 0.2182], ["Ga", 0.1667, 0.3333, 0.2182], ["Ga", 0.3333, 0.6667, 0.2182], ["Ga", 0.3333, 0.1667, 0.2182], ["Ga", 0.5, 0.5, 0.2182], ["Ga", 0.6667, 0.8333, 0.2182], ["Ga", 0.5, 0.0, 0.2182], ["Ga", 0.6667, 0.3333, 0.2182], ["Ga", 0.8333, 0.6667, 0.2182], ["Ga", 0.8333, 0.1667, 0.2182], ["N", 0.1667, 0.6667, 0.2317], ["N", 0.3333, 1.0, 0.2317], ["N", 0.1667, 0.1667, 0.2317], ["N", 0.3333, 0.5, 0.2317], ["N", 0.5, 0.8333, 0.2317], ["N", 0.5, 0.3333, 0.2317], ["N", 0.6667, 0.6667, 0.2317], ["N", 0.8333, 1.0, 0.2317], ["N", 0.6667, 0.1667, 0.2317], ["N", 0.8333, 0.5, 0.2317], ["N", 0.0, 0.8333, 0.2317], ["N", 1.0, 0.3333, 0.2317], ["H", 0.3333, 1.0, 0.2531], ["H", 0.1667, 0.1667, 0.2531], ["H", 0.3333, 0.5, 0.2531], ["H", 0.5, 0.8333, 0.2531], ["H", 0.6667, 0.6667, 0.2531], ["H", 0.6667, 0.1667, 0.2531], ["H", 0.8333, 0.5, 0.2531], ["H", 0.0, 0.8333, 0.2531], ["H", 1.0, 0.3333, 0.2531], ["N", 0.3813, 0.9226, 0.6827], ["Zr", 0.9737, 0.0868, 0.8228], ["O", 0.5535, 0.9244, 0.7405], ["O", 0.8331, 0.3535, 0.7968], ["O", 0.9238, 0.8963, 0.8472], ["O", 0.1528, 0.5279, 0.7897], ["Zr", 0.1619, 0.1739, 0.7059], ["N", 0.1545, 0.3579, 0.7287], ["O", 0.7347, 0.5323, 0.6877], ["O", 0.2693, 0.0647, 0.8504], ["O", 0.4906, 0.966, 0.8249], ["O", 0.3774, 0.5711, 0.756], ["Zr", 0.8489, 0.8551, 0.9402], ["O", 0.328, 0.6772, 0.627], ["O", 0.3395, 0.6272, 0.6792], ["Ba", 0.7738, 0.9049, 0.7312], ["Zr", 0.2013, 0.3899, 0.7707], ["N", 0.4207, 0.1227, 0.7241], ["Ba", 0.3987, 0.3213, 0.8592], ["Zr", 0.5637, 0.0395, 0.7087], ["O", 0.1813, 0.874, 0.6279], ["O", 0.6652, 0.6938, 0.7861], ["O", 0.5083, 0.5056, 0.9603], ["Zr", 0.187, 0.0308, 0.9384], ["O", 0.6407, 0.258, 0.8457], ["Zr", 0.6983, 0.6594, 0.6542], ["O", 0.9852, 0.9963, 0.6292], ["Zr", 0.75, 0.3161, 0.7548], ["Zr", 0.3723, 0.3316, 0.6492], ["N", 0.0144, 0.0167, 0.9134], ["N", 0.7137, 0.766, 0.9066], ["O", 0.6212, 0.3705, 0.8989], ["N", 0.6194, 0.4028, 0.7473], ["Zr", 0.3857, 0.1673, 0.7637], ["N", 0.4956, 0.9911, 0.6286], ["Zr", 0.5546, 0.5402, 0.7601], ["O", 0.8936, 0.2333, 0.9613], ["O", 0.1359, 0.6063, 0.9117], ["Zr", 0.6874, 0.5935, 0.8878], ["N", 0.6585, 0.6185, 0.8467], ["O", 0.0948, 0.2374, 0.7976], ["N", 0.658, 0.9634, 0.6817], ["Zr", 0.1719, 0.5123, 0.6492], ["O", 0.8399, 0.1942, 0.7472], ["Ba", 0.072, 0.2874, 0.9196], ["O", 0.3192, 0.1698, 0.6231], ["Zr", 0.0841, 0.9986, 0.8762], ["O", 0.8395, 0.1636, 0.6296], ["Zr", 0.2313, 0.9298, 0.7087], ["Zr", 0.4865, 0.8372, 0.6545], ["Zr", 0.7858, 0.3754, 0.876], ["O", 0.0949, 0.1732, 0.8572], ["N", 0.3599, 0.3549, 0.6935], ["O", 0.0204, 0.434, 0.6795], ["Zr", 0.0029, 0.5351, 0.8112], ["O", 0.8463, 0.2834, 0.9014], ["N", 0.1546, 0.0556, 0.7401], ["Ba", 0.6607, 0.0781, 0.934], ["O", 0.9366, 0.9306, 0.793], ["O", 0.8436, 0.6886, 0.9603], ["Zr", 0.3582, 0.5238, 0.7112], ["O", 0.3095, 0.1837, 0.9072], ["O", 0.3728, 0.3481, 0.7748], ["N", 0.3347, 0.6457, 0.9584], ["N", 0.5262, 0.4984, 0.6312], ["N", 0.8539, 0.6781, 0.6314], ["Zr", 0.5627, 0.3295, 0.7052], ["Zr", 0.5205, 0.6816, 0.9335], ["O", 0.4786, 0.4991, 0.9066], ["Zr", 0.9067, 0.6249, 0.7155], ["O", 0.9673, 0.1408, 0.6933], ["O", 0.6352, 0.3233, 0.9579], ["O", 0.566, 0.6159, 0.7209], ["Zr", 0.0227, 0.8618, 0.6533], ["O", 0.9305, 0.4769, 0.7363], ["Ba", 0.6059, 0.8463, 0.8634], ["O", 0.9351, 0.6693, 0.8012], ["Ba", 0.3611, 0.79, 0.7718], ["O", 0.05, 0.751, 0.6879], ["Ba", 0.7851, 0.3584, 0.6499], ["N", 0.6607, 0.8235, 0.6334], ["O", 0.8487, 0.8432, 0.6761], ["Zr", 0.08, 0.6717, 0.8789], ["N", 0.187, 0.0395, 0.6778], ["Zr", 0.364, 0.0398, 0.6486], ["O", 0.1656, 0.7327, 0.8363], ["O", 0.8854, 0.7467, 0.7417], ["Ba", 0.8976, 0.5035, 0.9431], ["Zr", 0.2961, 0.9376, 0.8277], ["O", 0.4418, 0.9583, 0.9609], ["O", 0.1569, 0.8683, 0.8936], ["Zr", 0.8053, 0.7315, 0.8174], ["Zr", 0.306, 0.7802, 0.9357], ["O", 0.0232, 0.0022, 0.9656], ["O", 0.1614, 0.8424, 0.9578], ["N", 0.6803, 0.8484, 0.9592], ["N", 0.8779, 0.5886, 0.8893], ["Zr", 0.4761, 0.3378, 0.9348], ["O", 0.2021, 0.3607, 0.6314], ["N", 0.3219, 0.1967, 0.9617], ["O", 0.0254, 0.5089, 0.6254], ["N", 0.7094, 0.2623, 0.7073], ["Zr", 0.067, 0.8887, 0.7668], ["Zr", 0.6671, 0.1585, 0.8154], ["O", 0.5689, 0.1674, 0.7797], ["O", 0.5018, 0.2459, 0.6635], ["O", 0.7911, 0.0817, 0.8278], ["O", 0.972, 0.4727, 0.8509], ["Zr", 0.9537, 0.3038, 0.7133], ["Zr", 0.8202, 0.0049, 0.6549], ["N", 0.4649, 0.8089, 0.9103], ["O", 0.1499, 0.7897, 0.7421], ["N", 0.2623, 0.9845, 0.7886]]}, "structure_after_r2scan": {"lattice_angstrom": [[9.567, 5.524, 0.0], [-9.567, 5.524, 0.0], [0.0, 0.0, 47.604]], "sites_fractional": [["Ga", 0.005, 0.5021, 0.5878], ["Ga", 0.1691, 0.8365, 0.5892], ["Ga", 0.9974, 0.9988, 0.5903], ["Ga", 0.1698, 0.3345, 0.5904], ["Ga", 0.3344, 0.669, 0.5887], ["Ga", 0.3293, 0.1636, 0.5852], ["Ga", 0.5053, 0.5041, 0.592], ["Ga", 0.6647, 0.8288, 0.5932], ["Ga", 0.5004, 0.9961, 0.59], ["Ga", 0.6647, 0.3326, 0.5802], ["Ga", 0.8361, 0.669, 0.5917], ["Ga", 0.8365, 0.164, 0.5909], ["N", 0.1683, 0.6703, 0.5752], ["N", 0.3361, 0.9999, 0.5746], ["N", 0.1617, 0.1668, 0.5755], ["N", 0.3363, 0.5005, 0.5767], ["N", 0.5028, 0.8321, 0.5758], ["N", 0.4985, 0.3349, 0.5749], ["N", 0.6694, 0.6665, 0.5767], ["N", 0.8299, 0.9964, 0.5766], ["N", 0.6694, 0.1661, 0.5762], ["N", 0.835, 0.5008, 0.576], ["N", 0.0011, 0.8341, 0.5761], ["N", 0.0022, 0.3318, 0.5763], ["Ga", 0.1679, 0.6683, 0.5347], ["Ga", 0.3336, 0.9988, 0.5344], ["Ga", 0.164, 0.1665, 0.5347], ["Ga", 0.3339, 0.5001, 0.5356], ["Ga", 0.5013, 0.8328, 0.5353], ["Ga", 0.4979, 0.3347, 0.5337], ["Ga", 0.6671, 0.6675, 0.536], ["Ga", 0.8321, 0.9983, 0.5358], ["Ga", 0.6671, 0.1636, 0.5344], ["Ga", 0.8361, 0.5035, 0.5342], ["Ga", 0.0001, 0.8339, 0.5354], ["Ga", 0.0005, 0.3322, 0.5353], ["N", 0.0, 0.5, 0.5214], ["N", 0.1667, 0.8333, 0.5214], ["N", 0.0, 0.0, 0.5214], ["N", 0.1667, 0.3333, 0.5214], ["N", 0.3333, 0.6667, 0.5214], ["N", 0.3333, 0.1667, 0.5214], ["N", 0.5, 0.5, 0.5214], ["N", 0.6667, 0.8333, 0.5214], ["N", 0.5, 0.0, 0.5214], ["N", 0.6667, 0.3333, 0.5214], ["N", 0.8333, 0.6667, 0.5214], ["N", 0.8333, 0.1667, 0.5214], ["Ga", 0.0, 0.5, 0.4803], ["Ga", 0.1667, 0.8333, 0.4803], ["Ga", 0.0, 0.0, 0.4803], ["Ga", 0.1667, 0.3333, 0.4803], ["Ga", 0.3333, 0.6667, 0.4803], ["Ga", 0.3333, 0.1667, 0.4803], ["Ga", 0.5, 0.5, 0.4803], ["Ga", 0.6667, 0.8333, 0.4803], ["Ga", 0.5, 0.0, 0.4803], ["Ga", 0.6667, 0.3333, 0.4803], ["Ga", 0.8333, 0.6667, 0.4803], ["Ga", 0.8333, 0.1667, 0.4803], ["N", 0.1667, 0.6667, 0.4668], ["N", 0.3333, 1.0, 0.4668], ["N", 0.1667, 0.1667, 0.4668], ["N", 0.3333, 0.5, 0.4668], ["N", 0.5, 0.8333, 0.4668], ["N", 0.5, 0.3333, 0.4668], ["N", 0.6667, 0.6667, 0.4668], ["N", 0.8333, 1.0, 0.4668], ["N", 0.6667, 0.1667, 0.4668], ["N", 0.8333, 0.5, 0.4668], ["N", 0.0, 0.8333, 0.4668], ["N", 1.0, 0.3333, 0.4668], ["Ga", 0.1667, 0.6667, 0.4257], ["Ga", 0.3333, 1.0, 0.4257], ["Ga", 0.1667, 0.1667, 0.4257], ["Ga", 0.3333, 0.5, 0.4257], ["Ga", 0.5, 0.8333, 0.4257], ["Ga", 0.5, 0.3333, 0.4257], ["Ga", 0.6667, 0.6667, 0.4257], ["Ga", 0.8333, 1.0, 0.4257], ["Ga", 0.6667, 0.1667, 0.4257], ["Ga", 0.8333, 0.5, 0.4257], ["Ga", 0.0, 0.8333, 0.4257], ["Ga", 1.0, 0.3333, 0.4257], ["N", 0.0, 0.5, 0.4123], ["N", 0.1667, 0.8333, 0.4123], ["N", 0.0, 0.0, 0.4123], ["N", 0.1667, 0.3333, 0.4123], ["N", 0.3333, 0.6667, 0.4123], ["N", 0.3333, 0.1667, 0.4123], ["N", 0.5, 0.5, 0.4123], ["N", 0.6667, 0.8333, 0.4123], ["N", 0.5, 0.0, 0.4123], ["N", 0.6667, 0.3333, 0.4123], ["N", 0.8333, 0.6667, 0.4123], ["N", 0.8333, 0.1667, 0.4123], ["Ga", 0.0, 0.5, 0.3712], ["Ga", 0.1667, 0.8333, 0.3712], ["Ga", 0.0, 0.0, 0.3712], ["Ga", 0.1667, 0.3333, 0.3712], ["Ga", 0.3333, 0.6667, 0.3712], ["Ga", 0.3333, 0.1667, 0.3712], ["Ga", 0.5, 0.5, 0.3712], ["Ga", 0.6667, 0.8333, 0.3712], ["Ga", 0.5, 0.0, 0.3712], ["Ga", 0.6667, 0.3333, 0.3712], ["Ga", 0.8333, 0.6667, 0.3712], ["Ga", 0.8333, 0.1667, 0.3712], ["N", 0.1667, 0.6667, 0.3577], ["N", 0.3333, 1.0, 0.3577], ["N", 0.1667, 0.1667, 0.3577], ["N", 0.3333, 0.5, 0.3577], ["N", 0.5, 0.8333, 0.3577], ["N", 0.5, 0.3333, 0.3577], ["N", 0.6667, 0.6667, 0.3577], ["N", 0.8333, 1.0, 0.3577], ["N", 0.6667, 0.1667, 0.3577], ["N", 0.8333, 0.5, 0.3577], ["N", 0.0, 0.8333, 0.3577], ["N", 1.0, 0.3333, 0.3577], ["H", 0.3333, 1.0, 0.3363], ["H", 0.1667, 0.1667, 0.3363], ["H", 0.3333, 0.5, 0.3363], ["H", 0.5, 0.8333, 0.3363], ["H", 0.6667, 0.6667, 0.3363], ["H", 0.6667, 0.1667, 0.3363], ["H", 0.8333, 0.5, 0.3363], ["H", 0.0, 0.8333, 0.3363], ["H", 1.0, 0.3333, 0.3363], ["Ga", 0.0021, 0.5019, 0.009], ["Ga", 0.1636, 0.8372, 0.9974], ["Ga", 0.9979, 0.9982, 0.0028], ["Ga", 0.1695, 0.3327, 0.0069], ["Ga", 0.3358, 0.663, 0.9975], ["Ga", 0.3302, 0.1698, 0.9998], ["Ga", 0.5026, 0.4995, 0.9993], ["Ga", 0.6655, 0.8354, 0.998], ["Ga", 0.4863, 0.9888, 0.9981], ["Ga", 0.6524, 0.3214, 0.9975], ["Ga", 0.8311, 0.6694, 0.999], ["Ga", 0.8392, 0.1709, 0.9973], ["N", 0.1695, 0.6713, 0.0125], ["N", 0.3278, 0.0005, 0.0132], ["N", 0.1633, 0.1653, 0.0157], ["N", 0.3358, 0.4993, 0.014], ["N", 0.4968, 0.8296, 0.0133], ["N", 0.4992, 0.3333, 0.0141], ["N", 0.6662, 0.6674, 0.0134], ["N", 0.8322, 0.0036, 0.0134], ["N", 0.6628, 0.1603, 0.011], ["N", 0.828, 0.4945, 0.0114], ["N", 0.9986, 0.8289, 0.0143], ["N", 0.0025, 0.3347, 0.0151], ["Ga", 0.1709, 0.6714, 0.0545], ["Ga", 0.333, 0.0002, 0.0538], ["Ga", 0.1668, 0.1651, 0.056], ["Ga", 0.336, 0.5021, 0.055], ["Ga", 0.5006, 0.8337, 0.0537], ["Ga", 0.4998, 0.3335, 0.0543], ["Ga", 0.6665, 0.6676, 0.0539], ["Ga", 0.832, 0.0, 0.054], ["Ga", 0.6654, 0.165, 0.0528], ["Ga", 0.8287, 0.4993, 0.0544], ["Ga", 0.0003, 0.8321, 0.0545], ["Ga", 0.9988, 0.3307, 0.0563], ["N", 0.0, 0.5, 0.068], ["N", 0.1667, 0.8333, 0.068], ["N", 0.0, 0.0, 0.068], ["N", 0.1667, 0.3333, 0.068], ["N", 0.3333, 0.6667, 0.068], ["N", 0.3333, 0.1667, 0.068], ["N", 0.5, 0.5, 0.068], ["N", 0.6667, 0.8333, 0.068], ["N", 0.5, 0.0, 0.068], ["N", 0.6667, 0.3333, 0.068], ["N", 0.8333, 0.6667, 0.068], ["N", 0.8333, 0.1667, 0.068], ["Ga", 0.0, 0.5, 0.1091], ["Ga", 0.1667, 0.8333, 0.1091], ["Ga", 0.0, 0.0, 0.1091], ["Ga", 0.1667, 0.3333, 0.1091], ["Ga", 0.3333, 0.6667, 0.1091], ["Ga", 0.3333, 0.1667, 0.1091], ["Ga", 0.5, 0.5, 0.1091], ["Ga", 0.6667, 0.8333, 0.1091], ["Ga", 0.5, 0.0, 0.1091], ["Ga", 0.6667, 0.3333, 0.1091], ["Ga", 0.8333, 0.6667, 0.1091], ["Ga", 0.8333, 0.1667, 0.1091], ["N", 0.1667, 0.6667, 0.1226], ["N", 0.3333, 1.0, 0.1226], ["N", 0.1667, 0.1667, 0.1226], ["N", 0.3333, 0.5, 0.1226], ["N", 0.5, 0.8333, 0.1226], ["N", 0.5, 0.3333, 0.1226], ["N", 0.6667, 0.6667, 0.1226], ["N", 0.8333, 1.0, 0.1226], ["N", 0.6667, 0.1667, 0.1226], ["N", 0.8333, 0.5, 0.1226], ["N", 0.0, 0.8333, 0.1226], ["N", 1.0, 0.3333, 0.1226], ["Ga", 0.1667, 0.6667, 0.1637], ["Ga", 0.3333, 1.0, 0.1637], ["Ga", 0.1667, 0.1667, 0.1637], ["Ga", 0.3333, 0.5, 0.1637], ["Ga", 0.5, 0.8333, 0.1637], ["Ga", 0.5, 0.3333, 0.1637], ["Ga", 0.6667, 0.6667, 0.1637], ["Ga", 0.8333, 1.0, 0.1637], ["Ga", 0.6667, 0.1667, 0.1637], ["Ga", 0.8333, 0.5, 0.1637], ["Ga", 0.0, 0.8333, 0.1637], ["Ga", 1.0, 0.3333, 0.1637], ["N", 0.0, 0.5, 0.1771], ["N", 0.1667, 0.8333, 0.1771], ["N", 0.0, 0.0, 0.1771], ["N", 0.1667, 0.3333, 0.1771], ["N", 0.3333, 0.6667, 0.1771], ["N", 0.3333, 0.1667, 0.1771], ["N", 0.5, 0.5, 0.1771], ["N", 0.6667, 0.8333, 0.1771], ["N", 0.5, 0.0, 0.1771], ["N", 0.6667, 0.3333, 0.1771], ["N", 0.8333, 0.6667, 0.1771], ["N", 0.8333, 0.1667, 0.1771], ["Ga", 0.0, 0.5, 0.2182], ["Ga", 0.1667, 0.8333, 0.2182], ["Ga", 0.0, 0.0, 0.2182], ["Ga", 0.1667, 0.3333, 0.2182], ["Ga", 0.3333, 0.6667, 0.2182], ["Ga", 0.3333, 0.1667, 0.2182], ["Ga", 0.5, 0.5, 0.2182], ["Ga", 0.6667, 0.8333, 0.2182], ["Ga", 0.5, 0.0, 0.2182], ["Ga", 0.6667, 0.3333, 0.2182], ["Ga", 0.8333, 0.6667, 0.2182], ["Ga", 0.8333, 0.1667, 0.2182], ["N", 0.1667, 0.6667, 0.2317], ["N", 0.3333, 1.0, 0.2317], ["N", 0.1667, 0.1667, 0.2317], ["N", 0.3333, 0.5, 0.2317], ["N", 0.5, 0.8333, 0.2317], ["N", 0.5, 0.3333, 0.2317], ["N", 0.6667, 0.6667, 0.2317], ["N", 0.8333, 1.0, 0.2317], ["N", 0.6667, 0.1667, 0.2317], ["N", 0.8333, 0.5, 0.2317], ["N", 0.0, 0.8333, 0.2317], ["N", 1.0, 0.3333, 0.2317], ["H", 0.3333, 1.0, 0.2531], ["H", 0.1667, 0.1667, 0.2531], ["H", 0.3333, 0.5, 0.2531], ["H", 0.5, 0.8333, 0.2531], ["H", 0.6667, 0.6667, 0.2531], ["H", 0.6667, 0.1667, 0.2531], ["H", 0.8333, 0.5, 0.2531], ["H", 0.0, 0.8333, 0.2531], ["H", 1.0, 0.3333, 0.2531], ["N", 0.376, 0.9136, 0.6821], ["Zr", 0.9536, 0.0632, 0.8225], ["O", 0.5309, 0.8909, 0.7383], ["O", 0.8165, 0.3258, 0.7969], ["O", 0.9008, 0.8721, 0.8471], ["O", 0.1423, 0.5084, 0.7906], ["Zr", 0.1488, 0.1575, 0.7056], ["N", 0.1377, 0.3385, 0.7292], ["O", 0.7341, 0.5243, 0.6887], ["O", 0.2441, 0.0412, 0.8489], ["O", 0.4703, 0.9409, 0.8254], ["O", 0.3638, 0.5504, 0.7564], ["Zr", 0.8417, 0.8404, 0.9397], ["O", 0.3209, 0.6698, 0.6272], ["O", 0.3315, 0.6175, 0.6798], ["Ba", 0.7569, 0.8809, 0.7303], ["Zr", 0.1865, 0.3681, 0.7714], ["N", 0.4108, 0.1043, 0.7237], ["Ba", 0.3933, 0.2948, 0.8596], ["Zr", 0.5574, 0.0271, 0.7092], ["O", 0.177, 0.8684, 0.6276], ["O", 0.6479, 0.6688, 0.7867], ["O", 0.5058, 0.4992, 0.9608], ["Zr", 0.1797, 0.024, 0.9385], ["O", 0.621, 0.235, 0.8458], ["Zr", 0.6943, 0.6486, 0.6548], ["O", 0.9803, 0.9886, 0.629], ["Zr", 0.735, 0.295, 0.7554], ["Zr", 0.3636, 0.3248, 0.6492], ["N", 0.0089, 0.0052, 0.9133], ["N", 0.7039, 0.7491, 0.9067], ["O", 0.6089, 0.353, 0.8992], ["N", 0.5933, 0.3684, 0.7493], ["Zr", 0.378, 0.1488, 0.7629], ["N", 0.4929, 0.9877, 0.6289], ["Zr", 0.5354, 0.5139, 0.761], ["O", 0.8864, 0.228, 0.9611], ["O", 0.1266, 0.5922, 0.9124], ["Zr", 0.6754, 0.5747, 0.8879], ["N", 0.6423, 0.5948, 0.8471], ["O", 0.0643, 0.2116, 0.7961], ["N", 0.6521, 0.9551, 0.6814], ["Zr", 0.1648, 0.5055, 0.65], ["O", 0.8033, 0.1592, 0.7434], ["Ba", 0.0625, 0.2735, 0.9164], ["O", 0.3128, 0.1633, 0.6231], ["Zr", 0.0622, 0.9731, 0.8752], ["O", 0.8347, 0.1558, 0.6294], ["Zr", 0.2232, 0.9167, 0.7081], ["Zr", 0.4807, 0.8298, 0.6546], ["Zr", 0.7699, 0.3552, 0.8754], ["O", 0.0732, 0.15, 0.8572], ["N", 0.3408, 0.3404, 0.6927], ["O", 0.0123, 0.424, 0.6803], ["Zr", 0.9876, 0.5088, 0.8116], ["O", 0.8339, 0.2677, 0.9012], ["N", 0.1423, 0.035, 0.7393], ["Ba", 0.6542, 0.0612, 0.9328], ["O", 0.9239, 0.9062, 0.7932], ["O", 0.8421, 0.6783, 0.9604], ["Zr", 0.3434, 0.5082, 0.7118], ["O", 0.309, 0.168, 0.9081], ["O", 0.3534, 0.3239, 0.7756], ["N", 0.3282, 0.6347, 0.959], ["N", 0.5206, 0.493, 0.6316], ["N", 0.8476, 0.6683, 0.6311], ["Zr", 0.5605, 0.3256, 0.7054], ["Zr", 0.5125, 0.6686, 0.9335], ["O", 0.4656, 0.4834, 0.9071], ["Zr", 0.9165, 0.6161, 0.7169], ["O", 0.9578, 0.128, 0.6921], ["O", 0.6258, 0.3139, 0.9588], ["O", 0.5494, 0.5832, 0.721], ["Zr", 0.0174, 0.8515, 0.653], ["O", 0.9197, 0.4542, 0.7381], ["Ba", 0.5876, 0.8202, 0.8626], ["O", 0.9142, 0.6378, 0.802], ["Ba", 0.3468, 0.7703, 0.7715], ["O", 0.0444, 0.7403, 0.6862], ["Ba", 0.7765, 0.3486, 0.6507], ["N", 0.655, 0.8152, 0.6333], ["O", 0.8421, 0.8336, 0.6756], ["Zr", 0.0665, 0.649, 0.8786], ["N", 0.1805, 0.0279, 0.6776], ["Zr", 0.3613, 0.0352, 0.6489], ["O", 0.1493, 0.7073, 0.8359], ["O", 0.8696, 0.7244, 0.7419], ["Ba", 0.8865, 0.4821, 0.9425], ["Zr", 0.2755, 0.9122, 0.8274], ["O", 0.4392, 0.9495, 0.9609], ["O", 0.1384, 0.8461, 0.8913], ["Zr", 0.7895, 0.7069, 0.8172], ["Zr", 0.2977, 0.7668, 0.936], ["O", 0.0128, 0.9906, 0.9654], ["O", 0.1609, 0.8393, 0.9578], ["N", 0.6748, 0.8387, 0.9589], ["N", 0.8641, 0.568, 0.8891], ["Zr", 0.4692, 0.3282, 0.9353], ["O", 0.1966, 0.3571, 0.6309], ["N", 0.309, 0.1935, 0.9621], ["O", 0.019, 0.501, 0.6258], ["N", 0.6985, 0.2555, 0.7065], ["Zr", 0.053, 0.8703, 0.7662], ["Zr", 0.6473, 0.132, 0.8156], ["O", 0.5536, 0.1367, 0.7793], ["O", 0.4947, 0.2416, 0.6637], ["O", 0.7684, 0.0518, 0.8277], ["O", 0.9573, 0.4483, 0.8515], ["Zr", 0.9405, 0.2875, 0.7131], ["Zr", 0.8151, 0.9969, 0.6548], ["N", 0.4537, 0.7931, 0.9102], ["O", 0.1234, 0.7611, 0.7396], ["N", 0.2483, 0.9578, 0.7875]]}, "definitions": "The barrier for holes is the channel's valence edge less the insulator's, and that for electrons is the insulator's conduction edge less the channel's. By our own rule, the glass's valence edge passes over one filled level for every 20 anions, which in oxides usually puts it 0.2 to 0.7 eV under the highest, and with nitrogen can put it further. Its conduction edge passes over up to as many empty levels that are spread over fewer than ten atoms.", "run_times": ["r²SCAN and HSE06 on the channel's crystal (4 atoms): 11 s on 16 vCPUs (Intel Xeon).", "melt, quench and vibrations of the glass with PET-MAD, 6 runs (100 atoms): 878 to 2,036 s each on 4 vCPUs (AMD EPYC, Intel Xeon).", "r²SCAN relaxation of the glass in the DFT code, 6 runs (100 atoms): 251 to 513 s each on 16 vCPUs (AMD EPYC, Intel Xeon).", "levels of the glass in the DFT code, once with HSE06 and twice with dielectric-dependent PBE0, 6 runs (100 atoms): 338 to 525 s each on 16 vCPUs (AMD EPYC, Intel Xeon).", "melt and quench of the insulator on the channel with PET-MAD, 10 runs (281 atoms): 863 to 5,090 s each on 16 vCPUs (AMD EPYC, Intel Xeon).", "r²SCAN relaxation of the stack in the DFT code, 10 runs (371 atoms): 368 to 1,240 s each on 16 vCPUs (AMD EPYC, Intel Xeon)."]}